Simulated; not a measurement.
{"formula": "NaAgZn2Br6", "space_group": "C2/c", "property": "Bader charges", "method": {"name": "r²SCAN+rVV10, with Bader's analysis of the density", "program": "our DFT code", "known_error": "In our tests on over 100 crystals, our DFT code's and VASP's mean charges of an element differed by 0.01 e in the median, and by about 0.3 e at most, in perchlorates, where our DFT code's match a calculation with all the electrons."}, "notes": ["A Bader charge is not an oxidation state: in a salt it's usually smaller, and in an alloy it also counts how the atoms share the space.", "Our own script averages the atoms' charges, and gives any maximum of the density on a bond between two like atoms of a non-metal or metalloid to those atoms.", "The remaining notes are on the crystal's structure and ground state.", "r²SCAN+rVV10 puts Cu's and Ag's filled d levels too high, so such a compound's gap is typically 1 to 2 eV too narrow, and can close."], "structure": {"cell": {"a": 13.362, "b": 12.137, "c": 6.987, "beta": 102}, "sites": [["Na", "4e", 0, 0.2308, 0.25], ["Ag", "4e", 0, 0.6033, 0.25], ["Zn", "8f", 0.2004, 0.0883, 0.7899], ["Br", "8f", 0.1171, 0.4188, 0.1359], ["Br", "8f", 0.1353, 0.2517, 0.6256], ["Br", "8f", 0.1326, 0.0724, 0.0904]], "relaxed_in": "r²SCAN+rVV10", "starting_structure": "a calculated one from the Alexandria database"}, "values": {"mean_charges_e": {"Na": 0.88, "Ag": 0.54, "Zn": 1.04, "Br": -0.58}, "mean_basin_volumes_Å3": {"Na": 9.7, "Ag": 20.1, "Zn": 13.9, "Br": 36.6}}, "ground_state": {"method": "r²SCAN+rVV10", "program": "our DFT code", "energy_above_hull_meV_per_atom": 21, "magnetic_order": "none"}, "run_times": {"this_property": ["Our DFT code, r²SCAN+rVV10 single point with Bader charges (20 atoms, 75 k-points): 23 s on 16 vCPUs (Intel Xeon)."]}}